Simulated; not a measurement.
{"material": "amorphous Hf₅₇Al₂₃Mg₂₀ oxide", "nominal_atomic_percent": {"Al": 8.57, "Hf": 21.23, "Mg": 7.45, "O": 62.76}, "how_its_cells_were_made": "The learned potential PET-MAD-S 1.6 cooled 6 melts of about 98 atoms (starting temperature 4000 to 4400 K) at 89 to 96 K/ps, with its pressure corrected to DFT's, to 45% of their starting temperature, and then to 300 K in a few ps. VASP, in r²SCAN+rVV10 without spin, then relaxed each glass's atoms and volume at 0 K. Springs kept the hot anions from pairing. So fast a quench leaves more disorder than a real glass has, and the composition may really crystallise or unmix.", "cell": "Number 5 of 6. One cell's values scatter about the glass's.", "atoms_in_the_cell": {"Al": 8, "Hf": 21, "Mg": 7, "O": 61}, "structure": {"method": "A learned potential's quench, last relaxed in r²SCAN+rVV10 by our DFT code.", "cubic_cell_side_angstrom": 10.513, "positions_angstrom": {"Al": [[0.37, 7.43, 4.69], [5.8, 7.09, 7.8], [7.53, 4.67, 2.97], [2.22, 9.98, 5.62], [2.4, 10.37, 0.42], [3.54, 6.0, 1.22], [0.05, 3.38, 8.7], [5.23, 3.5, 2.21]], "Hf": [[8.02, 0.68, 8.37], [6.66, 0.35, 2.66], [0.51, 6.36, 8.92], [3.65, 4.29, 8.73], [5.55, 10.0, 5.75], [1.76, 1.06, 3.04], [4.89, 8.72, 10.2], [7.09, 4.04, 8.0], [5.61, 1.24, 10.35], [7.28, 2.36, 5.19], [2.88, 1.22, 8.29], [1.54, 3.28, 0.65], [6.82, 6.08, 0.12], [8.46, 7.87, 6.66], [2.31, 4.98, 3.66], [8.09, 7.96, 3.11], [8.59, 3.08, 0.34], [5.77, 5.28, 5.25], [3.93, 2.4, 5.26], [3.0, 7.37, 6.87], [0.22, 9.58, 8.36]], "Mg": [[9.62, 10.47, 4.87], [1.69, 4.56, 6.41], [9.59, 0.19, 1.01], [1.4, 8.07, 1.68], [10.09, 5.85, 1.49], [9.51, 4.67, 5.85], [10.12, 3.28, 3.38]], "O": [[7.21, 5.93, 6.88], [5.28, 1.83, 1.8], [4.99, 6.84, 0.73], [0.86, 9.13, 4.93], [1.91, 6.55, 5.23], [8.12, 1.13, 3.93], [1.51, 8.02, 8.08], [4.75, 6.45, 6.45], [0.02, 4.43, 10.16], [6.49, 8.47, 6.74], [5.71, 9.93, 1.09], [8.11, 6.75, 1.41], [9.58, 7.63, 8.34], [3.86, 4.58, 4.97], [2.84, 4.94, 10.44], [4.22, 0.86, 6.77], [3.65, 8.97, 5.87], [0.03, 4.66, 7.55], [5.44, 5.18, 8.79], [8.95, 4.26, 1.99], [1.08, 10.05, 1.74], [2.71, 2.81, 3.66], [3.05, 8.71, 0.6], [6.94, 6.2, 3.79], [4.28, 7.9, 8.41], [0.69, 4.27, 4.79], [1.01, 4.42, 2.18], [3.91, 4.58, 2.21], [8.05, 4.81, 9.6], [0.17, 1.44, 4.02], [1.52, 0.24, 7.03], [7.04, 0.74, 6.53], [2.5, 6.66, 2.46], [1.69, 2.83, 9.07], [2.54, 1.57, 1.14], [0.55, 7.03, 0.22], [10.36, 2.16, 1.15], [9.74, 6.61, 5.77], [8.33, 9.64, 2.16], [8.71, 8.7, 4.85], [6.9, 2.42, 9.2], [2.36, 5.65, 7.91], [6.26, 9.29, 3.92], [5.8, 3.53, 6.35], [9.27, 9.99, 7.01], [9.38, 2.21, 9.08], [5.54, 1.28, 4.5], [6.09, 3.69, 3.75], [7.68, 1.43, 0.97], [6.64, 7.55, 9.33], [3.92, 0.11, 9.75], [10.19, 7.27, 3.05], [4.27, 2.53, 9.39], [8.39, 3.1, 6.8], [6.43, 10.34, 9.14], [1.45, 0.17, 9.5], [2.98, 0.51, 4.47], [9.29, 10.14, 9.63], [6.54, 4.33, 1.33], [2.97, 3.09, 6.98], [8.42, 3.96, 4.41]]}}, "density": {"method": "The volume that VASP's r²SCAN+rVV10 gave after the learned potential's quench.", "known_error": "It was 4% from the measured density (root mean square) in 45 oxide glasses and dense films.", "g_per_cm3": 7.3}, "thermal_conductivity": {"method": "Calculated by the harmonic theory of Allen and Feldman, in r²SCAN+rVV10 without spin, by our plane-wave PAW DFT code. That relaxed the cell's atoms again at its volume, to 0.003 eV/Å, and found its force constants by perturbation theory, at 500 eV and Γ. They were interpolated to 4×4×4 wavevectors, with the long-ranged forces of the Born charges. A mode's diffusivity sums its couplings to the others by the heat flux, and we gave that sum's delta function a Gaussian's standard deviation of 1.3 meV, which is four spacings of the lower half of the modes. The modes have Bose–Einstein statistics, and the structure is frozen at every temperature. Anharmonicity, the long free paths of sound waves, any electrons' heat and a film's interfaces are left out.", "known_error": "It usually reads low, and it failed its check on films. For about 55 bulk oxide glasses at room temperature, it gave a median 0.8 of the measured value, and 0.65 to 1.1 for eight in ten. About a quarter of those were measured as diffusivities, which we multiplied by our own heat capacities. For 19 oxide and nitride films the median was 0.8 too, but that range was 0.5 to 1.6, and it predicted the changes between one laboratory's films no better than assuming none. In–Zn and In–Ga–Zn oxides read 0.45 to 0.75, and no oxide of Hf or Zr could be checked. Other temperatures are nearly unchecked, and the cold values can be much lower still, as Si₃N₄'s was at 100 K.", "at_300_k_w_per_m_k": 0.863, "along_x_y_and_z_at_300_k_w_per_m_k": [0.871, 0.825, 0.892], "by_temperature_w_per_m_k": {"100 K": 0.389, "150 K": 0.561, "200 K": 0.694, "250 K": 0.792, "300 K": 0.863, "400 K": 0.952, "500 K": 1.0, "600 K": 1.03}}, "dielectric_response": {"method": "Perturbation theory in r²SCAN+rVV10 by our DFT code, on a shifted 2×2×2 mesh, with the ions' part from the harmonic modes at Γ. One soft mode can dominate that part in a cell.", "known_error": "These weren't themselves checked against measurements. In 356 oxide cells both constants were a median 2% above those of a method in VASP, whose static constant erred by about 25% against measured oxides. That one was 1.6 to 1.8 times too high for five of nine films with much La or Zr, and only 0.4 to 0.6 of the four highest measured constants, those of Nb₂O₅, SrTa₂O₆, LaLuO₃ and a bismuth borate.", "electronic_dielectric_constant": 3.77, "static_dielectric_constant": 16.0, "mean_born_charges_e": {"Al": 2.81, "Hf": 4.78, "Mg": 2.2, "O": -2.27}}, "run_times": ["r²SCAN+rVV10 relaxation, perturbation theory with a field and Allen–Feldman sums in our DFT code (97 atoms): 549 s on 16 vCPUs (AMD EPYC)."]}